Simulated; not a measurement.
{"formula": "ScVO4", "space_group": "I4_1/amd", "property": "core-level shift in X-ray photoemission", "of": {"line": "O 1s", "reference": "IrO₂, in space group 136"}, "method": {"name": "r²SCAN without spin–orbit coupling, with a core electron taken out of one atom in a supercell of 48 atoms, and the valence electrons relaxed (ΔSCF). Our own script subtracts the reference crystal's result", "program": "VASP 6.6.1, with our DFT code and pydefect 0.10.1 for a charged supercell's images", "known_error": "In our tests on 16 lines of oxides with a gap, 11 shifts were 0.4 to 1.5 eV above the measured ones, by 1.1 on average, and the others, which were Ti's and those of the narrow-gap Bi₂O₂Se, were up to 0.8 below them."}, "notes": ["The hole leaves the supercell charged. The screening part includes a correction of +0.54 eV for its periodic images, with the electrons' permittivity of 4.4 to 5.2 that our DFT code gives in r²SCAN.", "Counted from the valence band's top, as the known error's measurements of such crystals are too, a shift tells as much of that top as of the atom's charge. Counted from the Fermi level, as most spectra are, the line would lie higher by up to that top's real distance from the conduction band. The top is r²SCAN's, whose error differs between kinds of state, so a small shift between two crystals with unlike tops may be the functional's.", "A positive shift is a higher binding energy than the reference's. The initial-state part is from the level's depth in the ground state, and the screening part is positive where the hole is screened less well than in the reference. Satellites, vibrations and surfaces are left out.", "The level's depth is from the crystal's own cell, and the screening part from two runs of the supercell with the same settings, with the hole and without. There the hole's atom is a species of its own, and the others may have softer PAW files.", "The reference was calculated at its measured structure.", "The remaining notes are on the crystal's structure and ground state.", "In our tests on thirteen oxides of pentavalent V, the gap in r²SCAN was from 13% narrower than the measured one to 30% wider, and more often wider."], "structure": {"origin_choice": 2, "cell": {"a": 6.781, "c": 6.116}, "sites": [["Sc", "4a", 0, 0.75, 0.125], ["V", "4b", 0, 0.25, 0.375], ["O", "16h", 0, 0.0571, 0.197]], "relaxed_in": "r²SCAN", "starting_structure": "a measured one from the Crystallography Open Database"}, "values": {"binding_energy_from_the_valence_band_top_eV": 527.89, "binding_energy_shift_eV": -2.11, "initial_state_part_eV": -3.35, "screening_part_eV": 1.23, "counted_from": "the valence band's top", "reference_counted_from": "the Fermi level"}, "ground_state": {"method": "r²SCAN", "program": "our DFT code", "energy_above_hull_meV_per_atom": 0, "magnetic_order": "none"}, "run_times": {"this_property": ["Our DFT code, r²SCAN DFPT permittivity and Born charges with their ground state (12 atoms, 4×4×4 k-mesh, 4×4×4 k-mesh for the density and further k-points of its own for the field's response): 17 s on 4 vCPUs (AMD EPYC).", "pydefect, image-charge correction: 2 s on 4 vCPUs (AMD EPYC).", "Its runs, timed or not, include those on its reference."]}}